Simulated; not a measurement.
{"what": "The passage of one Sb atom through graphene with a six-atom hole (one ring) whose 6 rim atoms each carry one F.", "series": ["Metals through graphene with a six-atom hole (one ring) whose 6 rim atoms each carry one F (the metal changes)", "Sb through openings in graphene (the opening changes)"], "method": "Plane-wave PAW DFT in our DFT code, with a smooth cutoff about 570 eV, Gaussian smearing of 0.05 eV, a dipole correction and a search for lower electronic states at each minimum and top. Structures, and every value that names no other method, are from r²SCAN+rVV10 on a shifted 2×2 k-mesh, at its own lattice constant. The values of HSE06+rVV10, rev-vdW-DF2, RPBE are single points at those structures, and not their own minima or saddles. HSE06's rVV10 has our DFT code's own fitted damping. RPBE has no dispersion. Each value under energies includes the change that r²SCAN+rVV10 gave on a shifted 4×4 k-mesh. The periodic cell is neutral, with one guest, and the sheet free-standing, with no substrate, metal film or field. Energies are static, with no zero-point or thermal terms, and with collinear spin and no spin–orbit coupling.", "search": "The learned potential PET-MAD-S 1.6 proposed the structures: it dropped the atom on up to ten spots of each face (or of one, where they're alike) and put it at 16 random places in the sheet, all within 2.3 Å of the defect's middle, and relaxed 1 way through, of which 1 had its minima relaxed in DFT. The minima and tops given here were then relaxed in r²SCAN+rVV10, with every atom free and the cell fixed, the tops by a climbing elastic band. The atom was also dropped into the widest channel in r²SCAN+rVV10 itself. The path is the lowest over all those hops, which may be joined through copies by symmetry. Hops that looked far lower than the highest weren't climbed. No path was tried on which the atom stays behind in place of one of the sheet's, so a lower route may exist.", "lab_check": "The barriers are unchecked, as we found no measured one for a metal's passage through a known opening. Against related measurements, mostly on supported sheets or bulk crystals, r²SCAN+rVV10 missed two of our marks. Taking a top under the free atom's energy plus 0.3 eV as passable, it gave 4 of 5 reported outcomes (3 of them inferred with DFT's help), but not the only one that was blocked, Au at bilayer silica. For K on graphene it gave a binding 46% (0.46 eV) stronger, and a height just over 7% lower, than those on graphite, against marks of 25% and 7%. It met our marks on 6 bond lengths in graphene's holes (1.2% off on average; 4 are EXAFS fits of N-doped carbon powders) and on adatoms' sites and magnetism (5 of 6 right, but not Co's site).", "known_errors": "The search can miss a lower path or minimum. A second one, with other random starts and twice the effort, moved 5 of 58 random cases' barriers by over 0.1 eV: one down by 0.4 eV (53%), and four up by 8 to 14%. Another learned potential led DFT to a barrier over 0.1 eV lower in 2 of 27 (by 4 to 5%), and to such a deeper minimum in 1 of 28 (by 7% of its binding). Cells about twice as large moved 10 barriers by 0.05 eV on average (1.5% of their mean, but 45% of the smallest), and their binding energies by up to 7%, though the cases that depend most on the k-mesh weren't among them. In 4 cases VASP, on the same structures, differed by up to 0.02 eV in the barrier (at most 8%) and up to 0.13 eV in the binding energy (29% of that one).", "definitions": "A minimum counts if the guest has pulled none of the sheet's atoms from its place and lies within 3.1 Å of the defect's axis, or else only where no other was found. A landing is the lowest such one that an atom dropped from that side relaxed into, which can lie within the sheet, or at which the proposed paths stopped at over 0.5 Å from the middle on that side, if the way from there has the same top. A barrier is the path's top over that landing, so it leaves out the energy to get away again afterwards. The binding energy is the free atom's and the empty sheet's, less that of the deepest minimum that counts, which needn't lie on the path. A height is over the sheet's middle plane, as that lies about the atom. The solid metal is rhombohedral Sb.", "empty_sheet": {"cell": "C66F6", "unstrained_lattice_constant_A": 2.455, "faces_are_alike": true, "widest_straight_channel_radius_to_the_nuclei_A": 1.74, "buckling_A": 0.48, "cell_moment_muB": {"r²SCAN+rVV10": 0.0, "HSE06+rVV10": 0.0, "rev-vdW-DF2": 0.0, "RPBE": 0.0}, "work_function_of_the_upper_face_eV": 4.32, "about": "This is the lowest form that was found from starts near the plain cut. One whose atoms have hopped to other sites could be lower.", "largest_move_as_the_opening_relaxed_A": 0.26}, "free_atom_moment_muB": {"r²SCAN+rVV10": 3.0, "HSE06+rVV10": 3.0, "rev-vdW-DF2": 3.0, "RPBE": 3.0}, "outcome": "A trap lies on the path, out of which the atom has to climb about 3.1 eV in r²SCAN+rVV10, more than the barrier from above. The highest hop stays outside the sheet, on one face, so the crossing itself is easier than the barrier. In r²SCAN+rVV10 the cell's moment is 3 μB at the upper landing and 1 at the top, so the barrier assumes that the spin changes freely on the way.", "energies": {"barrier_from_above_eV": {"r²SCAN+rVV10": 1.63, "HSE06+rVV10": 1.84, "rev-vdW-DF2": 1.3, "RPBE": 1.86}, "binding_energy_eV": {"r²SCAN+rVV10": 0.11, "HSE06+rVV10": 0.12, "rev-vdW-DF2": 0.12, "RPBE": -0.04}, "top_over_the_free_atom_eV": {"r²SCAN+rVV10": 1.53, "HSE06+rVV10": 1.72, "rev-vdW-DF2": 1.18, "RPBE": 1.91}, "deepest_minimum_over_the_solid_metal_eV": {"r²SCAN+rVV10": 2.68}, "top_over_the_solid_metal_eV": {"r²SCAN+rVV10": 4.32}, "deepest_minimum_over_an_adatom_on_the_perfect_sheet_eV": {"r²SCAN+rVV10": 0.06, "HSE06+rVV10": 0.07, "rev-vdW-DF2": 0.06, "RPBE": -0.04}, "top_over_an_adatom_on_the_perfect_sheet_eV": {"r²SCAN+rVV10": 1.7, "HSE06+rVV10": 1.91, "rev-vdW-DF2": 1.36, "RPBE": 1.82}}, "agreement": {"barrier_from_above": "The 4 functionals span 0.56 eV (34% of r²SCAN+rVV10's value), and agree on the sign.", "binding_energy": "The 4 functionals span 0.16 eV (145% of r²SCAN+rVV10's value), and differ in sign.", "top_over_the_free_atom": "The 4 functionals span 0.73 eV (48% of r²SCAN+rVV10's value), and agree on the sign."}, "landing_from_above": {"height_A": 4.06, "nearest_neighbours_A": {"F": [3.65, 3.66, 3.72]}, "guest_hirshfeld_moment_muB": 2.92, "guest_bader_charge_e": 0.03, "largest_move_of_a_sheet_atom_A": 0.02, "cell_moment_muB": {"r²SCAN+rVV10": 3.0, "HSE06+rVV10": 3.0, "rev-vdW-DF2": 3.0, "RPBE": 3.0}, "work_function_of_the_upper_face_eV": 4.39}, "top_of_the_path": {"height_A": -2.22, "nearest_neighbours_A": {"F": [2.13], "C": [2.27]}, "guest_hirshfeld_moment_muB": 0.36, "guest_bader_charge_e": 0.75, "largest_move_of_a_sheet_atom_A": 0.59, "cell_moment_muB": {"r²SCAN+rVV10": 1.0, "HSE06+rVV10": 1.0, "rev-vdW-DF2": 1.0, "RPBE": 1.0}, "work_function_of_the_upper_face_eV": 4.32, "energy_of_bending_the_sheet_alone_eV": 2.17}, "lower_minimum_with_an_atom_of_the_sheet_out_of_its_place": {"under_the_deepest_that_counts_eV": 1.42, "height_A": 1.78, "from_the_axis_A": 1.6, "nearest_neighbours_A": {"F": [1.93], "C": [2.13]}, "sheet_bonds_opened": ["C–F from 1.33 to 3.00 Å"]}, "lower_minimum_away_from_the_opening": {"under_the_deepest_that_counts_eV": 0.06, "height_A": 3.64, "from_the_axis_A": 3.5, "nearest_neighbours_A": {"C": [3.83, 3.84, 3.91, 4.0, 4.0]}}, "path": {"about": "From above to below, in r²SCAN+rVV10, without the finer mesh. Energies count from the landing from above, and the images' include the smearing's entropy.", "steps": [{"minimum_eV": 0.0, "height_A": 4.06, "nearest_neighbours_A": {"F": [3.65, 3.66, 3.72]}}, {"hop": "climbed", "top_eV": 0.53, "images_height_A": [4.06, 4.34, 3.72, 3.72, 2.54, 2.34], "images_eV": [0.0, 0.01, -0.06, -0.04, 0.53, 0.42], "images_cell_moment_muB": [3.0, 3.0, 3.0, 3.0, 3.0, 1.0], "its_dips_relaxed": [{"minimum_eV": -0.06, "height_A": 3.64, "nearest_neighbours_A": {"C": [3.83, 3.84, 3.91, 4.0, 4.0]}}]}, {"minimum_eV": 0.42, "height_A": 2.34, "nearest_neighbours_A": {"C": [2.25]}}, {"hop": "climbed", "top_eV": 1.64, "images_height_A": [2.34, 2.22, 2.13, 2.0, 1.71, 1.7, 1.78], "images_eV": [0.42, 1.64, 0.68, 0.42, -1.38, -1.41, -1.42], "images_cell_moment_muB": [1.0, 1.0, 1.0, 1.0, 1.0, 1.0, 1.0]}, {"minimum_eV": -1.42, "height_A": 1.78, "nearest_neighbours_A": {"F": [1.93], "C": [2.13]}}, {"hop": "not climbed, as it looked far lower than the highest"}, {"minimum_eV": -1.4, "height_A": 1.32, "nearest_neighbours_A": {"F": [1.94], "C": [2.16, 2.28]}}, {"hop": "climbed", "top_eV": -0.83, "images_height_A": [1.32, 1.05, 0.58, 0.14, -0.0], "images_eV": [-1.4, -1.02, -0.84, -1.24, -1.34], "images_cell_moment_muB": [1.0, 1.0, 0.4, 1.0, 1.0]}, {"minimum_eV": -1.34, "height_A": -0.0, "nearest_neighbours_A": {"F": [2.0, 2.0], "C": [2.09, 2.09]}}, {"hop": "not climbed, as it looked far lower than the highest"}, {"minimum_eV": -1.4, "height_A": -1.32, "nearest_neighbours_A": {"F": [1.94], "C": [2.16, 2.28]}}, {"hop": "not climbed, as it looked far lower than the highest"}, {"minimum_eV": -1.42, "height_A": -1.78, "nearest_neighbours_A": {"F": [1.93], "C": [2.13]}}, {"hop": "climbed", "top_eV": 1.65, "images_height_A": [-1.78, -1.99, -1.72, -1.78, -2.22, -2.22, -2.34], "images_eV": [-1.42, -1.11, -0.82, -0.52, 0.77, 1.65, 0.43], "images_cell_moment_muB": [1.0, 1.0, 1.0, 1.0, 1.0, 1.0, 1.0]}, {"minimum_eV": 0.42, "height_A": -2.34, "nearest_neighbours_A": {"C": [2.25]}}, {"hop": "a copy of another by symmetry", "top_eV": 0.53, "images_height_A": [-2.34, -2.54, -3.72, -3.72, -4.34, -4.06], "images_eV": [0.42, 0.53, -0.04, -0.06, 0.01, 0.0], "images_cell_moment_muB": [1.0, 3.0, 3.0, 3.0, 3.0, 3.0], "its_dips_relaxed": [{"minimum_eV": -0.06, "height_A": -3.64, "nearest_neighbours_A": {"C": [3.83, 3.84, 3.91, 4.0, 4.0]}}]}, {"minimum_eV": 0.0, "height_A": -4.06, "nearest_neighbours_A": {"F": [3.65, 3.66, 3.72]}}], "crosses_this_far_from_the_axis_A": 1.0}, "structures": {"about": "Cartesian positions in Å, from r²SCAN+rVV10, of the guest and of 24 of the sheet's atoms about its way.", "cell": [[14.728, 0.0, 0.0], [-7.364, 12.755, 0.0], [0.0, 0.0, 14.0]], "empty": ["C 0.00 2.94 0.24", "C 2.47 -2.84 0.01", "C 3.69 -3.55 -0.11", "C 2.54 -1.47 0.24", "C 2.54 1.47 -0.24", "C 3.69 0.72 -0.01", "C 1.23 3.56 0.01", "C 2.47 2.84 -0.01", "C 4.91 -2.84 -0.14", "C 3.69 -0.72 0.01", "C 4.92 -1.42 -0.11", "C -2.47 -2.84 0.01", "C -1.23 -3.56 -0.01", "C -2.54 -1.47 0.24", "C -2.54 1.47 -0.24", "C 1.23 -4.97 0.11", "C 0.00 -2.94 -0.24", "C 1.23 -3.56 -0.01", "F -1.50 -0.87 0.82", "F -1.50 0.87 -0.82", "F 0.00 1.74 0.82", "F 1.50 0.87 -0.82", "F 1.50 -0.87 0.82", "F 0.00 -1.74 -0.82"], "landing_from_above": ["Sb 0.01 -0.10 4.04", "C 0.00 2.94 0.23", "C 2.47 -2.84 0.00", "C 3.69 -3.55 -0.11", "C 2.54 -1.47 0.23", "C 2.55 1.47 -0.25", "C 3.69 0.72 -0.01", "C 1.23 3.56 0.01", "C 2.47 2.84 -0.01", "C 4.91 -2.84 -0.14", "C 3.69 -0.72 0.00", "C 4.92 -1.42 -0.11", "C -2.47 -2.84 0.00", "C -1.23 -3.56 -0.01", "C -2.54 -1.47 0.23", "C -2.55 1.47 -0.25", "C 1.23 -4.97 0.11", "C 0.00 -2.94 -0.25", "C 1.23 -3.56 -0.01", "F -1.50 -0.87 0.80", "F -1.51 0.87 -0.84", "F 0.00 1.73 0.80", "F 1.51 0.87 -0.83", "F 1.50 -0.86 0.80", "F 0.00 -1.74 -0.84"], "top_of_the_path": ["Sb 1.77 -1.73 -2.48", "C 0.01 2.92 0.22", "C 2.44 -2.86 -0.26", "C 3.69 -3.56 -0.19", "C 2.44 -1.40 -0.33", "C 2.56 1.52 -0.39", "C 3.71 0.73 -0.22", "C 1.23 3.56 0.04", "C 2.48 2.85 -0.01", "C 4.90 -2.84 -0.20", "C 3.71 -0.69 -0.27", "C 4.91 -1.40 -0.20", "C -2.48 -2.85 0.11", "C -1.24 -3.57 0.13", "C -2.53 -1.46 0.20", "C -2.55 1.48 -0.32", "C 1.23 -4.98 0.15", "C -0.01 -2.96 -0.04", "C 1.23 -3.57 -0.01", "F -1.42 -0.84 0.59", "F -1.54 0.91 -0.97", "F 0.00 1.68 0.70", "F 1.50 1.02 -1.04", "F 1.49 -0.84 0.48", "F -0.03 -1.95 -1.36"]}, "run_times": ["relaxation with r²SCAN+rVV10 in our DFT code (2 atoms): 4 s on 8 vCPUs (AMD EPYC).", "starting structures, relaxed by the learned potential PET-MAD-S 1.6 (72 atoms): 56 s on 4 vCPUs (AMD EPYC).", "r²SCAN+rVV10 relaxations in our DFT code, with searches for lower electronic states, 19 runs (72 to 73 atoms): 156 to 1,680 s each on 16 vCPUs (AMD EPYC, Intel Xeon).", "a search for resting places and paths, by the learned potential PET-MAD-S 1.6 (73 atoms): 1,175 s on 8 vCPUs (Intel Xeon).", "r²SCAN+rVV10 climbing elastic band in our DFT code, with a search for lower electronic states at its top, 4 runs (73 atoms): 1,214 to 2,161 s each on 16 vCPUs (AMD EPYC).", "single points in our DFT code, with searches for lower electronic states, by r²SCAN+rVV10, rev-vdW-DF2, RPBE, 4 runs (1 to 73 atoms): 105 to 1,628 s each on 16 vCPUs (AMD EPYC, Intel Xeon).", "HSE06+rVV10 single point in our DFT code, started from r²SCAN+rVV10's, with searches for lower electronic states, 3 runs (72 to 73 atoms): 37 to 63 s each on one H100.", "single points in our DFT code, with searches for lower electronic states, by r²SCAN+rVV10 (72 atoms): 261 s on 16 vCPUs (Intel Xeon).", "HSE06+rVV10 single point in our DFT code, started from r²SCAN+rVV10's, with searches for lower electronic states (1 atoms): 12 s on one H200.", "r²SCAN+rVV10 relaxation of the solid metal in our DFT code (2 atoms): 22 s on 8 vCPUs (AMD EPYC)."]}